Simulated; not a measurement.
{"formula": "Cu2MnGaS4", "space_group": "I-42m", "property": "surface energy and work function", "of": {"face": "(1 0 1)", "terminations": ["half a plane of S, with Mn at 0.61 Å beneath it as cut", "half a plane of S, with Cu at 0.58 Å beneath it as cut"]}, "method": {"name": "r²SCAN on a slab", "program": "dft", "known_error": "In our r²SCAN tests on four faces of Fe and Ni, work functions were 0.25 to 1.0 eV too low, and Fe's mean surface energy matched measurement; other magnets' are untested."}, "notes": ["The slab was started in the crystal's magnetic order, and no other was tried at the face.", "The surface stress is rough: in our test on one face of a metal, it went from 0.8 to 1.9 N/m with the mesh and the thickness.", "The moments are sizes, for each element's outermost atoms, however deep those lie. Each is within a sphere whose radius is about 0.4 of its atom's shortest bond, so a change in that bond at the face changes the value by that alone.", "The cut leaves half of one plane on each side, and a face that ends in a whole plane can have very different values.", "The cut breaks 6.3 Cu–S (2.28 Å), 4.7 Mn–S (2.36 Å) and 1.6 Ga–S (2.29 Å) bonds per nm², for the two new faces together.", "The slab's two sides differ, so its energy and stress are their means, and any pair of numbers is in the order of the terminations.", "The slab is bare and stoichiometric. A learned potential (PET-OMat) chose its cut and starting positions, from which r²SCAN relaxed it, with its middle held. A reconstruction may have been missed, and no other thickness was tried.", "The remaining notes are on the crystal's structure and ground state.", "Without a U, r²SCAN can turn an insulating sulfide or selenide with moments into a metal, as r²SCAN did GaV₄S₈ in our tests, though most such metals had no gap in HSE06 either.", "r²SCAN can give a metal moments that are too large, or that the real one lacks, and can choose the wrong order."], "caution": "Some of these results are doubtful; see the notes after them.", "values": {"mean_surface_energy_J_per_m2": 0.73, "work_function_eV": [5.5, 5.91], "mean_tensile_surface_stress_averaged_over_directions_N_per_m": 0.2, "outer_atoms_move_out_from_slab_middle_A": [{"S": 0.12}, {"S": 0.08}], "moment_within_spheres_of_topmost_atoms_μB": [{"Mn": 3.95}, {"Mn": 3.96}], "their_moment_within_spheres_in_the_crystal_μB": [{"Mn": 3.99}, {"Mn": 3.99}]}, "structure": {"cell": {"a": 5.346, "c": 10.558}, "sites": [["Cu", "4d", 0, 0.5, 0.25], ["Mn", "2a", 0, 0, 0], ["Ga", "2b", 0, 0, 0.5], ["S", "8i", 0.2438, 0.2438, 0.3714]], "relaxed_in": "r²SCAN", "starting_structure": "a calculated one from the Alexandria database", "slab": {"atoms": 48, "thickness_A": 14.3, "surface_cell": {"a": 6.49, "b": 9.97, "gamma": 102.1}}}, "ground_state": {"method": "r²SCAN", "program": "dft", "energy_above_hull_meV_per_atom": 8, "magnetic_order": "ferromagnetic"}, "notes_on_the_results": {"notes": ["Relaxing forms new Mn–S bonds of 2.32 Å in place of severed ones.", "It moves Mn atoms by up to 2.2 Å, so the values are of a face that has rearranged, and may no longer end as it was cut.", "The remaining notes are on the crystal's structure and ground state.", "The Mn ions lie on a symmetry axis and, by a rough count from the net moment, may have their d level partly filled. Uniform strains that split it led to no clearly lower state, but no run started from a Jahn–Teller distortion that alternates from ion to ion. So r²SCAN could have missed a gap that needs such a distortion, or an order of the orbitals or charges."]}, "run_times": {"this_property": ["The learned potential PET-OMat, first guess at the structure, which DFT may not use (8 atoms): 12 s on 4 vCPUs (AMD EPYC).", "The learned potential PET-OMat, screening and relaxations of candidate slabs, 3 runs (at most 96 atoms): from 24 s (1 face) to 3.0 min (13 faces) on 16 vCPUs (Intel Xeon), summing to 4.4 min.", "r²SCAN relaxation in a fixed cell, 3 runs (spin-polarised, cell with vacuum): from 32 s (16 atoms, 49 k-points, 4 steps) to 6.5 min (48 atoms, 24 k-points, 7 steps) on 16 vCPUs (Intel Xeon), summing to 8.2 min.", "r²SCAN single point, 6 runs (spin-polarised): from 54 s (8 atoms, 1,458 k-points) to 6.8 min (48 atoms, 54 k-points, cell with vacuum) on 16 vCPUs (Intel Xeon), summing to 14 min.", "Together these used 7.1 vCPU-hours.", "These runs were for 3 cuts of its faces together."]}}